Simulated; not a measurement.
{"formula": "LiMn(AsO4)(CO3)", "space_group": "P2_1", "property": "magnetic ground state among collinear orders", "method": {"name": "r²SCAN+U (U = 1.7 eV on Mn)", "program": "dft", "known_error": "On oxides and halides with a U in our tests, it told rightly whether a magnet has a net moment or is an antiferromagnet in 158 of 184, missed measured ordered moments by 0.3 μB on average, and gave an order to 10 of 11 that really have none. Its competing phases and elements may have used any of our builds. Put on one zero, their energies agreed within 0.13 meV per atom in nine of ten, but about one magnetic run in fifty ended in another state."}, "notes": ["The moments are spins alone, and a site's is that within a sphere whose radius is about 0.4 of its atom's shortest bond.", "A label such as O1 counts that element's sites, in the structure's order.", "In our tests on oxides, the gap in r²SCAN with a U missed measured ones by 0.5 eV on average, and was about as often too wide as too narrow."], "caution": "Some of these results are doubtful; see the notes after them.", "values": {"magnetic_order": "antiferromagnetic", "kind_of_order_is_decided_in_this_method": true, "net_moment_μB_per_formula_unit": 0.0, "site_moments_μB": {"Mn": [2.66, -2.66], "O1": [0.05, -0.05], "O7": [0.05, -0.05]}, "list_of_orders": [{"order": "spins opposed in all of the Mn–Mn pairs at 4.90 Å, all at 5.16 Å, none at 5.19 Å and none at 6.68 Å", "energy_meV_per_magnetic_atom": -5.4}, {"order": "the ground state's order (spins opposed in all of the Mn–Mn pairs at 4.90 Å, all at 5.16 Å, none at 5.19 Å and all at 6.68 Å)", "energy_meV_per_magnetic_atom": -5.4}, {"order": "spins opposed in half of the Mn–Mn pairs at 4.90 Å, half at 5.16 Å, all at 5.19 Å and half at 6.68 Å", "energy_meV_per_magnetic_atom": -5.2}, {"order": "spins opposed in half of the Mn–Mn pairs at 4.90 Å, half at 5.16 Å, none at 5.19 Å and half at 6.68 Å", "energy_meV_per_magnetic_atom": -5.1}, {"order": "parallel spins", "energy_meV_per_magnetic_atom": 0}]}, "structure": {"cell": {"a": 5.192, "b": 6.316, "c": 8.543, "beta": 93.55}, "sites": [["Li", "2a", 0.2282, 0, 0.3093], ["Mn", "2a", 0.2084, 0.6936, 0.8287], ["C", "2a", 0.2807, 0.7102, 0.5588], ["As", "2a", 0.2783, 0.1898, 0.9292], ["O", "2a", 0.0528, 0.6926, 0.617], ["O", "2a", 0.1327, 0.1804, 0.1], ["O", "2a", 0.1885, 0.3954, 0.8137], ["O", "2a", 0.1972, 0.987, 0.8102], ["O", "2a", 0.3204, 0.7488, 0.4228], ["O", "2a", 0.3992, 0.6983, 0.0235], ["O", "2a", 0.4623, 0.6897, 0.6735]], "relaxed_in": "r²SCAN+U (U = 1.7 eV on Mn)", "starting_structure": "a calculated one from the Alexandria database"}, "ground_state": {"method": "r²SCAN+U", "program": "dft", "energy_above_hull_meV_per_atom": 50}, "notes_on_the_results": {"notes": ["By their coarse meshes of k-points, the list's energies can be several meV off.", "Spins are opposed in all of the Mn–Mn pairs at 4.90 Å and in all at 5.16 Å. The spins form alternating (010) layers, 3.2 Å apart.", "This is the lowest state found from 11 collinear starts. The list's distances and energies, per Mn, are from rougher runs with fewer k-points, on the structure relaxed from parallel spins. With the full k-points, and relaxed only where that promised a gain, this state lies 5.3 meV per Mn below parallel spins. Relaxing this order promised next to no gain, so its structure is the one to which the parallel start relaxed. The order that is lowest in the list has no final run to set against this one, so the pattern of the opposed spins is in doubt. In rougher runs, whose k-points may differ, another magnetic order lies only 0.2 meV per Mn above the one that is given, and has a gap in r²SCAN+U that is about 0.3 eV wider. The list leaves out further states, from −3.6 up."]}}